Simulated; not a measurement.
{"film": "amorphous In–Ga–Zn oxide (In:Ga:Zn = 1:4:1)", "defect": "one N in place of an O", "series": "N atoms in place of O in amorphous In–Ga–Zn oxide (In:Ga:Zn = 1:4:1), from site to site", "method": "Plane-wave PAW DFT in our DFT code, at the one k-point (¼, ¼, ¼) and at the film's own fixed lattice. r²SCAN found the structures, with the middle of a smooth cutoff at 330 eV in the searches and then at 540 eV. HSE06, DD-PBE0 and HISS are single points at those structures, at 510 eV. DD-PBE0 has 1/ε∞ = 0.294 of exact exchange, by the film's calculated ε∞, and HISS is a double range-separated hybrid. An even number of electrons was relaxed without spin, and then tested for a lower magnetic state in r²SCAN, but not in the hybrids. \"HSE06, relaxed\" is no single point, but has each structure converged again in HSE06. At each charge DFT relaxed starting structures about the site. Where a first round of those gave a form of the wanted sort, with an even number of electrons, a learned potential proposed more. The lowest form of that sort was taken, which needn't be the lowest in the cell. Where hops were searched, it then settled, step by step, into any lower minimum that it reaches with its charge kept, either over less than 0.2 eV or, if that minimum is no hop away, by a way no higher than its lowest hop. The film wasn't annealed about it. At −1 it's the ion N³⁻ at the chosen O's site, or within 2.5 Å of it. At 0 that N has one hole, and at +1 it's bonded to a neighbouring O, wherever the two then lie. A lone N with two holes, or one that is bonded to several O, wasn't searched. A single hole counts as trapped if two atoms have at least 0.45 of its spin in r²SCAN, by Hirshfeld's moments. r²SCAN tends to spread a hole, and to distort the film too little about it. It may find none where a hybrid would, and the hybrids' single points may bind one too weakly. That, or a missed form, would make the correlation energy U too low. A formation energy has the Fermi level at the same method's conduction edge, counts N from ½N₂ and O from ½O₂ at rest, and has Kumagai and Oba's correction for a charge's images. A level (q/q′) is the Fermi level at which those charges' lowest forms tie. Unless they say otherwise, levels are counted from the same method's conduction edge in the perfect cell, with its atoms at rest, so a positive one is in the band. The valence edge is that cell's highest filled level, and a level under it means that the holes would rather be in the band. Two charges' forms may lie at different places, and what is calculated from both then includes the energy of that move. The edges are from a 2×2×2 mesh through Γ. Electrons that spread over more than a quarter of the atoms are the band's, and give no value. Atoms' charges and spins, lengths and harmonic wavenumbers are r²SCAN's, the last with all but the defect's own atoms held. A free energy adds the ideal gases, those atoms' modes and an O₂'s spin states, less the chosen O's three modes for each O of the film that those atoms include or replace, and no other change in the film's vibrations or edges. To see whether the glass itself had relaxed, each of r²SCAN's forms was undone and relaxed, which can miss a gain. A form one hop away wasn't, and may include one. It's the end of a hop that was recorded, and others may end lower. In, Ga and Zn count as bonded to O, F or N within 2.65, 2.35 and 2.5 Å, and to Cl within 0.35 more. Two anions are bonded within 2.1 Å, or 2.3 with Cl. A metal's count of O leaves out an added O₂. Its bond to O is broken or made if it passes that length by 0.15 Å on both sides. Coordinates are in Å from the middle of the defect's anions, or from the O that has most of a lone hole, as are a form's distances to the chosen site and to other forms. The film's change leaves out any atom that is added or taken out, with its bonds.", "film's_making": "The film is modelled by 8 cubic, periodic and stoichiometric cells of 174 atoms, with no surface and no hydrogen of their own. A learned potential cooled each from a melt, at 10 K/ps from 1,900 to 700 K, at no pressure. r²SCAN relaxed the cells to zero pressure, though a cube keeps a shear stress of about 1 GPa, and aged them: it put a vacancy (neutral, and +2) or a proton at each O, or a hydride beside each metal atom, relaxed, undid that and relaxed again, and kept any form that was over 0.04 eV lower with no O–O or metal–metal bond. A wider search can still find lower ones. A sputtered or ALD film isn't made so, and its structure may differ.", "known_errors": "At 30 sites of ten such defects in three compositions, r²SCAN's search was repeated with up to twice the starts and other random shakes. Of their 55 forms, 51 kept their energy within 0.05 eV. The other four differed by 0.3 to 0.5 eV (20 to 35% of r²SCAN's mean gap), two each way, so a search can miss a lower form. In cells four times as large, relaxed again in r²SCAN at the lower cutoff and with no new search, 55 formation energies moved by 0.13 eV, and 39 levels by 0.12 (root mean squares; both about 9% of that gap). Those of charged added O, of two holes and of two trapped electrons moved by up to 0.5. At the same structures, 16 r²SCAN levels differed in VASP by 0.04 eV, and 47 formation energies by 0.08 (root mean squares; 3 and 6% of that gap). From each method's conduction edge, 27 two-electron levels of added O, and of N, F or Cl in an O's place, lay on average 0.60 eV higher in r²SCAN than in the RPA with G₀W₀'s edge, and 0.42 higher in HSE06 (20 and 14% of G₀W₀'s gap). DD-PBE0's and HISS's differed from the RPA's by 2 and 4% of it (root mean squares).", "lab_check": "No energy or level of this defect in an amorphous film was compared with a measurement, so those and their trends with composition are unchecked. In crystals, the enthalpies of making Zn₃N₂, GaN and InN from their metals' oxides and N₂, with O₂ given off, were compared with measured ones, at 298 K and with r²SCAN's harmonic modes. HSE06's were 8% too low (0.39 eV for each N; a root mean square), which misses our bar of 0.2 eV, DD-PBE0's 8%, r²SCAN's 6% and HISS's 3%. HSE06's changes between metals were off by 22% of the measured changes, within our bar of 50%. In crystalline ZnO, the (0/−1) level's depth under the conduction edge was compared with a measured optical threshold. HSE06's was 45% too shallow (0.95 eV), which misses our bar of 0.3 eV, r²SCAN's 72%, DD-PBE0's 30% and HISS's 27%, though a threshold can overstate a level's depth. There HSE06 puts most of the neutral form's hole on N, as is observed. The level's change between oxides is unchecked. HSE06's gap of amorphous InGaZnO₄ is 21% under measured ones, and DD-PBE0's and HISS's are 8 to 9% over.", "cell": {"atoms": "In12 Ga48 Zn12 O102", "side_Å": 12.91, "film's_density_g/cm³": 5.53}, "site": "cell 1, site 95 (Ga3), an O that was chosen at random, apart from its cell's others", "that_O_in_the_perfect_film": {"its_metals_(and_how_many_O_each_has)": "Ga at 1.81 Å (4 O), Ga at 1.93 Å (6 O), Ga at 1.94 Å (5 O)", "Bader_charge_e": -1.32, "electron's_potential_energy_over_the_mean_at_O_eV": 0.1, "atoms_within_3.5_Å_of_it_xyz": "O 0.00 0.00 0.00; Ga -1.22 1.28 0.39; Ga 0.96 -0.39 -1.63; Ga 1.39 -0.29 1.33; O 2.38 -0.75 -0.15; O 1.69 1.72 1.22; O 0.07 -2.07 -1.75; Ga -0.56 -2.68 -0.12; O -0.96 1.51 2.25; O -2.87 0.67 -0.01; O 0.35 -1.05 2.80; O -1.91 -2.16 1.00; O 1.88 1.56 -1.86; O -0.15 0.44 -3.05; O -1.07 3.08 0.03; O 0.94 -3.11 0.91; Ga 2.16 2.59 -0.38"}, "cell's_gap_eV": {"r²SCAN": 2.08, "HSE06": 3.2, "DD-PBE0": 4.34, "HISS": 4.18, "HSE06, relaxed": 3.25}, "calculated_static_permittivity_in_the_correction": 11.9, "charges": [{"charge": "+1", "starting_structures": "33", "it_is": "N bonded to an O", "bonds": ["O–N at 1.528 Å"], "its_anions": [{"atom": "O", "its_metals_(and_how_many_O_each_has)": "Ga at 1.86 Å (4 O), Ga at 2.06 Å (5 O)", "Bader_charge_e": -0.89}, {"atom": "N", "its_metals_(and_how_many_O_each_has)": "Ga at 1.88 Å (3 O), Ga at 1.93 Å (5 O), Ga at 1.99 Å (4 O)", "Bader_charge_e": -0.96}], "from_the_chosen_site_Å": 0.85, "film's_change": {"furthest_move": "O by 1.23 Å", "move_over_0.5_Å": "1 O and 1 Zn", "bonds_broken": "1 Zn–O"}, "atoms_within_3.5_Å_xyz": "O -0.20 -0.60 -0.43; N 0.20 0.60 0.43; Ga 1.38 0.55 -1.09; Ga -0.53 -2.11 0.60; Ga -1.08 1.90 0.89; Ga 1.55 0.23 1.84; O 2.66 -0.07 0.38; O 0.16 1.06 -2.57; O -1.88 -1.67 1.69; O 1.09 -2.45 1.44; O -2.73 1.26 0.54; Ga -1.56 0.42 -2.82; O -2.44 -1.03 -2.07; O 1.79 2.32 1.67; O 0.47 -0.48 3.36; O 2.21 2.29 -1.36", "its_own_atoms'_wavenumbers_cm⁻¹": [864, 725, 567, 492, 324, 270], "highest_filled_Kohn–Sham_level,_where_it's_over_the_valence_edge_and_lies_at_the_defect,_from_the_conduction_edge_eV": {"HISS": -4.02, "HSE06, relaxed": -3.03}, "formation_energy_eV": {"r²SCAN": 5.61, "HSE06": 5.74, "DD-PBE0": 6.26, "HISS": 6.34, "HSE06, relaxed": 5.78}, "of_which_the_images'_correction_in_r²SCAN_eV": 0.12, "to_add_for_a_free_energy_eV": {"against": "1 bar of N₂ and 0.2 bar of O₂"}}, {"charge": "0", "starting_structures": "8, of which 1 shared their charge with a band, or had no bond to hold it and 5 trapped their charge on other atoms", "its_anions": [{"atom": "N", "its_metals_(and_how_many_O_each_has)": "Ga at 1.85 Å (3 O), Ga at 1.93 Å (5 O), Ga at 1.97 Å (4 O)", "Bader_charge_e": -1.19, "spin": 0.74}], "atoms_with_at_least_0.1_of_the_hole's_spin": [{"atom": "N", "its_metals_(and_how_many_O_each_has)": "Ga at 1.85 Å (3 O), Ga at 1.93 Å (5 O), Ga at 1.97 Å (4 O)", "Bader_charge_e": -1.19, "spin": 0.74, "is_the_defect's_own_atom": true}], "from_the_chosen_site_Å": 0.1, "film's_change": {"furthest_move": "O by 0.11 Å"}, "atoms_within_3.5_Å_xyz": "N 0.00 0.00 0.00; Ga -1.31 1.23 0.43; Ga 0.90 -0.46 -1.65; Ga 1.35 -0.47 1.35; O 2.42 -0.80 -0.12; O 1.60 1.62 1.20; O -0.01 -2.15 -1.71; Ga -0.61 -2.81 -0.09; O -1.05 1.43 2.30; O -2.96 0.61 0.03; O 1.81 1.51 -1.89; O -0.19 0.33 -3.09; O 0.31 -1.22 2.86; O -1.95 -2.23 1.01; O -1.15 3.04 0.08; Ga 2.09 2.50 -0.38; O 0.91 -3.17 0.93; Ga 0.63 2.16 2.68", "formation_energy_eV": {"r²SCAN": 4.58, "HSE06": 4.67, "DD-PBE0": 4.69, "HISS": 4.78, "HSE06, relaxed": 4.67}}, {"charge": "−1", "starting_structures": "32", "it_is": "a nitride ion", "its_anions": [{"atom": "N", "its_metals_(and_how_many_O_each_has)": "Ga at 1.91 Å (3 O), Ga at 1.96 Å (3 O), Ga at 1.96 Å (3 O), Ga at 1.99 Å (3 O)", "Bader_charge_e": -1.61}], "from_the_chosen_site_Å": 0.41, "film's_change": {"furthest_move": "Zn by 1.58 Å", "move_over_0.5_Å": "2 Zn, 3 Ga, 7 O and 1 In", "bonds_broken": "8 Ga–O and 3 Zn–O", "bonds_made": "1 In–O, 3 Ga–O and 3 Zn–O"}, "atoms_within_3.5_Å_xyz": "N 0.00 0.00 0.00; Ga -0.65 -1.45 1.05; Ga 0.50 -0.37 -1.86; Ga 1.65 0.43 0.98; Ga -1.32 1.45 0.33; O 1.48 2.30 1.08; O -0.62 -0.83 2.87; O 3.07 -0.01 0.00; O -0.51 0.77 -2.94; O -1.14 1.88 2.19; O -3.02 0.83 0.10; O 0.56 -2.86 1.22; O 1.58 2.07 -2.02; O -2.40 -1.94 1.21; O 0.09 -2.02 -2.66; O 2.04 -0.30 2.66; O 2.22 -0.48 -2.58; O -1.28 3.22 -0.12", "its_own_atoms'_wavenumbers_cm⁻¹": [660, 578, 570], "formation_energy_eV": {"r²SCAN": 3.3, "HSE06": 2.95, "DD-PBE0": 2.48, "HISS": 2.53, "HSE06, relaxed": 2.91}, "of_which_the_images'_correction_in_r²SCAN_eV": 0.07, "to_add_for_a_free_energy_eV": {"against": "1 bar of N₂ and 0.2 bar of O₂"}}], "between_the_charges'_forms_in_r²SCAN_Å": {"+1 and 0": 0.9, "+1 and −1": 0.7, "0 and −1": 0.5}, "levels_from_the_conduction_edge_eV": {"(+1/−1)": {"r²SCAN": -1.16, "HSE06": -1.39, "DD-PBE0": -1.89, "HISS": -1.91, "HSE06, relaxed": -1.43}, "(+1/0)": {"r²SCAN": -1.03, "HSE06": -1.07, "DD-PBE0": -1.57, "HISS": -1.56, "HSE06, relaxed": -1.11}, "(0/−1)": {"r²SCAN": -1.28, "HSE06": -1.72, "DD-PBE0": -2.21, "HISS": -2.25, "HSE06, relaxed": -1.76}}, "those_levels_over_the_valence_edge_eV": {"(+1/−1)": {"r²SCAN": 0.92, "HSE06": 1.8, "DD-PBE0": 2.45, "HISS": 2.28, "HSE06, relaxed": 1.82}, "(+1/0)": {"r²SCAN": 1.05, "HSE06": 2.13, "DD-PBE0": 2.77, "HISS": 2.62, "HSE06, relaxed": 2.14}, "(0/−1)": {"r²SCAN": 0.8, "HSE06": 1.48, "DD-PBE0": 2.13, "HISS": 1.93, "HSE06, relaxed": 1.49}}, "correlation_energy_U,_the_second_electron's_level_less_the_first's_eV": {"r²SCAN": -0.25, "HSE06": -0.65, "DD-PBE0": -0.64, "HISS": -0.69, "HSE06, relaxed": -0.66}, "stablest_of_these_charges_at_the_conduction_edge,_before_any_hop": {"r²SCAN": "−1", "HSE06": "−1", "DD-PBE0": "−1", "HISS": "−1", "HSE06, relaxed": "−1"}, "those_methods_agree_on_it": true, "formation_energy_of_this_site's_bare_vacancy,_before_any_settling_elsewhere,_by_charge_eV": {"+2": {"r²SCAN": 4.74, "HSE06": 5.01, "DD-PBE0": 6.03, "HISS": 6.14, "HSE06, relaxed": 5.09}, "0": {"r²SCAN": 4.2, "HSE06": 4.05, "DD-PBE0": 4.17, "HISS": 4.49, "HSE06, relaxed": 4.04}}, "energy_of_filling_it_from_½N₂,_with_electrons_at_the_conduction_edge_eV": {"from charge 0 to −1": {"r²SCAN": -0.91, "HSE06": -1.1, "DD-PBE0": -1.69, "HISS": -1.96, "HSE06, relaxed": -1.13}, "from charge +2 to −1": {"r²SCAN": -1.44, "HSE06": -2.06, "DD-PBE0": -3.55, "HISS": -3.62, "HSE06, relaxed": -2.19}}, "notes": ["At charge −1, the film doesn't go back once the defect is undone, but in r²SCAN stays 0.73 eV over where it began."], "note_on_the_runs": "A run of rough relaxations has up to four, with the time of all and the steps of the longest.", "run_times": ["rough r²SCAN relaxations of a search, in our DFT code, 36 runs (174 atoms): 96 to 1,610 s each on 4 vCPUs (AMD EPYC, Intel Xeon).", "relaxations with a learned potential, and not DFT, 2 runs (174 atoms): 5 to 7 s each on one shared H100.", "r²SCAN relaxation and single point, in our DFT code, 4 runs (174 atoms): 214 to 318 s each on 8 vCPUs (AMD EPYC).", "single points in HSE06, DD-PBE0, HISS, with the search for lower states, in our DFT code, 3 runs (174 atoms): 45 to 97 s each on one H100.", "HSE06 relaxation and single point, in our DFT code, 3 runs (174 atoms): 23 to 44 s each on one H100.", "r²SCAN force constants by finite differences, in our DFT code, 3 runs (174 atoms): 218 to 959 s each on 8 vCPUs (AMD EPYC, Intel Xeon).", "the molecule N₂ in each method, with its modes, in our DFT code (2 atoms): 301 s on 8 vCPUs (Intel Xeon).", "the molecule O₂ in each method, in our DFT code (2 atoms): 68 s on one H200.", "rough r²SCAN relaxations of a search, in our DFT code (174 atoms): 8 s on one H200.", "r²SCAN relaxation and single point, in our DFT code (174 atoms): 13 s on one H100.", "single points in HSE06, DD-PBE0, HISS, with the search for lower states, in our DFT code (174 atoms): 50 s on one H200.", "HSE06 relaxation and single point, in our DFT code (174 atoms): 20 s on one H200.", "single points in r²SCAN, HSE06, DD-PBE0, HISS, with the search for lower states, in our DFT code (174 atoms): 117 s on one H200.", "single points in HSE06, with the search for lower states, in our DFT code (174 atoms): 35 s on one H200."]}